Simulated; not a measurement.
{"formula": "CdZn2S3", "space_group": "Cc", "property": "Bader charges", "method": {"name": "r²SCAN, with Bader's analysis of the density", "program": "our DFT code", "known_error": "In our tests on over 100 crystals, our DFT code's and VASP's mean charges of an element differed by 0.01 e in the median, and by about 0.3 e at most, in perchlorates, where our DFT code's match a calculation with all the electrons."}, "notes": ["A Bader charge is not an oxidation state: in a salt it's usually smaller, and in an alloy it also counts how the atoms share the space.", "Our own script averages the atoms' charges, and gives any maximum of the density on a bond between two like atoms of a non-metal or metalloid to those atoms.", "The remaining notes are on the crystal's structure and ground state.", "The gap in r²SCAN is typically 20 to 30% too narrow, by our tests."], "structure": {"cell": {"a": 6.787, "b": 11.804, "c": 6.76, "beta": 109.08}, "sites": [["Cd", "4a", 0, 0.0869, 0], ["Zn", "4a", 0.0004, 0.417, 0.0028], ["Zn", "4a", 0.0017, 0.2547, 0.5038], ["S", "4a", 0.1053, 0.4185, 0.3696], ["S", "4a", 0.1357, 0.2625, 0.8717], ["S", "4a", 0.1386, 0.0947, 0.3946]], "relaxed_in": "r²SCAN", "starting_structure": "a calculated one from the Alexandria database"}, "values": {"mean_charges_e": {"Cd": 0.93, "Zn": 0.97, "S": -0.96}, "mean_basin_volumes_Å3": {"Cd": 19.9, "Zn": 13.3, "S": 27.1}}, "ground_state": {"method": "r²SCAN", "program": "our DFT code", "energy_above_hull_meV_per_atom": 10, "magnetic_order": "none"}, "run_times": {"this_property": ["Our DFT code, r²SCAN single point with Bader charges (12 atoms, 180 k-points): 25 s on 4 vCPUs (AMD EPYC)."]}}